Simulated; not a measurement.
{"formula": "BaPdAs2", "space_group": "Cmcm", "property": "plasma frequency and Fermi velocity", "method": {"name": "r²SCAN", "program": "The DFT code and BoltzTraP2 26.3.1", "known_error": "In our tests on 28 metals, its plasma frequencies missed the measured ones by 13% in the median and were mostly too high, most of all in the magnets Fe and FeSn, at 1.7 and 2.6 times the measured."}, "notes": ["BoltzTraP2 interpolated the bands from 1243 irreducible k-points. The sums over the Fermi surface are at 300 K, without spin–orbit coupling. The plasma frequency is Drude's, unscreened. All electrons are taken to have one mean free path λ, which isn't calculated. Correlations that make electrons heavier are left out."], "caution": "Some of these results are doubtful; see the notes after them.", "structure": {"cell": {"a": 4.727, "b": 17.346, "c": 4.609}, "sites": [["Ba", "4c", 0, 0.1055, 0.25], ["Pd", "4c", 0, 0.3126, 0.25], ["As", "4c", 0, 0.4618, 0.25], ["As", "4c", 0, 0.7498, 0.25]], "relaxed_in": "r²SCAN", "starting_structure": "a calculated one from the Materials Project"}, "values": {"plasma_frequency_eV": 3.73, "rms_fermi_velocity_1e5_m_per_s": 6.55, "resistivity_times_mean_free_path_1e-16_ohm_m2": 24.5, "lowest_plasma_frequency_eV": 2.05, "highest_plasma_frequency_eV": 4.76, "resistivity_times_mean_free_path_along_best_axis_1e-16_ohm_m2": 16.1, "resistivity_times_mean_free_path_along_worst_axis_1e-16_ohm_m2": 67.6}, "ground_state": {"method": "r²SCAN", "program": "dft", "energy_above_hull_meV_per_atom": 0, "magnetic_order": "none"}, "notes_on_the_results": {"notes": ["The plasma frequency is 4.76 eV along c, 3.86 along a and 2.05 along b, with a root mean square of 3.73.", "The resistivity times λ is 16.1 × 10⁻¹⁶ Ω m² along c, 22.0 along a and 67.6 along b, with a harmonic mean of 24.5.", "These figures aren't quite converged: between the two densest k-meshes that were used, the lowest, the middle and the highest plasma frequency differ by 0.03, 0.13 and 0.16 eV, and their root mean square by 3%.", "A check of the slopes at some points suggests that the interpolation makes the plasma frequency about 4% too low."]}, "run_times": {"this_property": ["r²SCAN single point with band energies (8 atoms, 280 k-points, bands at 84 k-points): 24 s on 4 vCPUs (AMD EPYC).", "r²SCAN single point with band energies, 6 runs (8 atoms, 280 k-points): from 8 s to 28 s (both of those: bands at 320 k-points) on 16 vCPUs, summing to 96 s.", "BoltzTraP2, band interpolation and Boltzmann transport, 4 runs (8 atoms, 4 bands): from 4 s (84 irreducible k-points) to 11 s (1,243 irreducible k-points) on 4 vCPUs (AMD EPYC), summing to 25 s.", "Together these used 29 vCPU-minutes."]}}